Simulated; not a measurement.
{"material": "amorphous Al₀.₇P₀.₃O₁.₈ on GaN", "family": "amorphous insulators on GaN and silicon carbide", "design": {"channel": "GaN", "host": "Al", "guest": "P", "share": 0.3, "nitrogen": 0}, "what": "one periodic stack of amorphous Al₀.₇P₀.₃O₁.₈ and GaN(0001), with two interfaces", "formula": "Al31Ga120H18N120O88P13", "method": "Quenched from the melt with the learned potential PET-MAD, and partly relaxed in r²SCAN with the channel's inner planes held. The barriers use this stack's line-up, HSE06 edges for the channel, and dielectric-dependent PBE0 edges for the vibrating glass. The channel is two mirrored halves, whose backs are capped with hydrogen and face each other across a gap.", "check_against_measurements": {"summary": "Barriers for holes were compared with 18 photoemission values from three groups, mostly of simple oxides on GaN. A change of insulator within one group's values was 0.63 eV off, against 1.03 eV for predicting no change, but among the metal oxides alone it was hardly better than predicting no change. Barriers for electrons failed the same check (1.6 eV off, no better than no change), and oxynitrides, the interface's own dipole and the other properties are unchecked.", "properties": {"barrier for holes": {"bar": "missed, with an error in a change of 0.63 eV, where 0.5 was allowed and predicting no change gives 1.03", "least_change_taken_as_resolved": "0.65 eV"}}, "failed": {"barrier for electrons": "an error in a change of 1.63 eV, against a bar of 0.50 and 1.60 for predicting no change"}}, "caveats": ["The hybrid's gaps of these glasses can miss those of real films by about 2 eV either way. Silica's is 9.9 eV against a measured 8.9 (Afanas'ev and Stesmans, 2000), and MgO's barriers on GaN are 2.3 eV for holes and 0.1 for electrons, against a measured 1.2 and 2.8 (Supardan and colleagues, 2019)."], "caution": "Some of these results are doubtful; see the notes after them.", "against_photoemission": "This very pair wasn't compared. In the check's Al₂O₃ on GaN, the insulator's conduction edge over the channel's valence edge is 0.13 eV above the median of 3 series of measurements (whose values span 0.8 eV), and the barrier for holes is within 0.1 eV of the median of 2 series of measurements (whose values span 0.8 eV). This design may miss by another amount.", "quench_ps": 13.8, "barriers_ev": {"electrons": 3.655, "holes": 1.784}, "r2scan_gap_at_one_k_point_ev": 1.302, "largest_force_left_ev_angstrom": 0.04, "structure_from_learned_potential": {"lattice_angstrom": [[9.567, 5.524, 0.0], [-9.567, 5.524, 0.0], [0.0, 0.0, 46.618]], "sites_fractional": [["Ga", 0.0021, 0.5011, 0.5987], ["Ga", 0.163, 0.8347, 0.6018], ["Ga", 0.9988, 0.0043, 0.6017], ["Ga", 0.1682, 0.3381, 0.602], ["Ga", 0.3327, 0.6693, 0.6007], ["Ga", 0.329, 0.172, 0.6051], ["Ga", 0.5026, 0.5151, 0.6015], ["Ga", 0.6739, 0.84, 0.604], ["Ga", 0.5008, 0.0009, 0.6003], ["Ga", 0.669, 0.3333, 0.6024], ["Ga", 0.8295, 0.6621, 0.6059], ["Ga", 0.8366, 0.1691, 0.5987], ["N", 0.1664, 0.6719, 0.587], ["N", 0.3323, 0.0052, 0.59], ["N", 0.1677, 0.1704, 0.5882], ["N", 0.3342, 0.5046, 0.5869], ["N", 0.5024, 0.8342, 0.5886], ["N", 0.5007, 0.3393, 0.5917], ["N", 0.6736, 0.6729, 0.5887], ["N", 0.8353, 0.0025, 0.5864], ["N", 0.665, 0.1674, 0.5871], ["N", 0.8327, 0.5004, 0.5882], ["N", 0.9943, 0.8319, 0.5897], ["N", 0.0024, 0.3357, 0.5865], ["Ga", 0.167, 0.6678, 0.5455], ["Ga", 0.3329, 0.0011, 0.5469], ["Ga", 0.1667, 0.1671, 0.5466], ["Ga", 0.3332, 0.5003, 0.5457], ["Ga", 0.5012, 0.8331, 0.5465], ["Ga", 0.4997, 0.334, 0.5474], ["Ga", 0.6688, 0.6683, 0.5469], ["Ga", 0.8334, 0.9994, 0.5456], ["Ga", 0.6666, 0.1669, 0.5456], ["Ga", 0.8328, 0.5007, 0.5464], ["Ga", 0.9979, 0.8324, 0.5472], ["Ga", 0.0008, 0.3334, 0.5453], ["N", 0.0, 0.5, 0.5324], ["N", 0.1667, 0.8333, 0.5324], ["N", 0.0, 0.0, 0.5324], ["N", 0.1667, 0.3333, 0.5324], ["N", 0.3333, 0.6667, 0.5324], ["N", 0.3333, 0.1667, 0.5324], ["N", 0.5, 0.5, 0.5324], ["N", 0.6667, 0.8333, 0.5324], ["N", 0.5, 0.0, 0.5324], ["N", 0.6667, 0.3333, 0.5324], ["N", 0.8333, 0.6667, 0.5324], ["N", 0.8333, 0.1667, 0.5324], ["Ga", 0.0, 0.5, 0.4904], ["Ga", 0.1667, 0.8333, 0.4904], ["Ga", 0.0, 0.0, 0.4904], ["Ga", 0.1667, 0.3333, 0.4904], ["Ga", 0.3333, 0.6667, 0.4904], ["Ga", 0.3333, 0.1667, 0.4904], ["Ga", 0.5, 0.5, 0.4904], ["Ga", 0.6667, 0.8333, 0.4904], ["Ga", 0.5, 0.0, 0.4904], ["Ga", 0.6667, 0.3333, 0.4904], ["Ga", 0.8333, 0.6667, 0.4904], ["Ga", 0.8333, 0.1667, 0.4904], ["N", 0.1667, 0.6667, 0.4767], ["N", 0.3333, 1.0, 0.4767], ["N", 0.1667, 0.1667, 0.4767], ["N", 0.3333, 0.5, 0.4767], ["N", 0.5, 0.8333, 0.4767], ["N", 0.5, 0.3333, 0.4767], ["N", 0.6667, 0.6667, 0.4767], ["N", 0.8333, 1.0, 0.4767], ["N", 0.6667, 0.1667, 0.4767], ["N", 0.8333, 0.5, 0.4767], ["N", 0.0, 0.8333, 0.4767], ["N", 1.0, 0.3333, 0.4767], ["Ga", 0.1667, 0.6667, 0.4347], ["Ga", 0.3333, 1.0, 0.4347], ["Ga", 0.1667, 0.1667, 0.4347], ["Ga", 0.3333, 0.5, 0.4347], ["Ga", 0.5, 0.8333, 0.4347], ["Ga", 0.5, 0.3333, 0.4347], ["Ga", 0.6667, 0.6667, 0.4347], ["Ga", 0.8333, 1.0, 0.4347], ["Ga", 0.6667, 0.1667, 0.4347], ["Ga", 0.8333, 0.5, 0.4347], ["Ga", 0.0, 0.8333, 0.4347], ["Ga", 1.0, 0.3333, 0.4347], ["N", 0.0, 0.5, 0.421], ["N", 0.1667, 0.8333, 0.421], ["N", 0.0, 0.0, 0.421], ["N", 0.1667, 0.3333, 0.421], ["N", 0.3333, 0.6667, 0.421], ["N", 0.3333, 0.1667, 0.421], ["N", 0.5, 0.5, 0.421], ["N", 0.6667, 0.8333, 0.421], ["N", 0.5, 0.0, 0.421], ["N", 0.6667, 0.3333, 0.421], ["N", 0.8333, 0.6667, 0.421], ["N", 0.8333, 0.1667, 0.421], ["Ga", 0.0, 0.5, 0.379], ["Ga", 0.1667, 0.8333, 0.379], ["Ga", 0.0, 0.0, 0.379], ["Ga", 0.1667, 0.3333, 0.379], ["Ga", 0.3333, 0.6667, 0.379], ["Ga", 0.3333, 0.1667, 0.379], ["Ga", 0.5, 0.5, 0.379], ["Ga", 0.6667, 0.8333, 0.379], ["Ga", 0.5, 0.0, 0.379], ["Ga", 0.6667, 0.3333, 0.379], ["Ga", 0.8333, 0.6667, 0.379], ["Ga", 0.8333, 0.1667, 0.379], ["N", 0.1667, 0.6667, 0.3653], ["N", 0.3333, 1.0, 0.3653], ["N", 0.1667, 0.1667, 0.3653], ["N", 0.3333, 0.5, 0.3653], ["N", 0.5, 0.8333, 0.3653], ["N", 0.5, 0.3333, 0.3653], ["N", 0.6667, 0.6667, 0.3653], ["N", 0.8333, 1.0, 0.3653], ["N", 0.6667, 0.1667, 0.3653], ["N", 0.8333, 0.5, 0.3653], ["N", 0.0, 0.8333, 0.3653], ["N", 1.0, 0.3333, 0.3653], ["H", 0.3333, 1.0, 0.3434], ["H", 0.1667, 0.1667, 0.3434], ["H", 0.3333, 0.5, 0.3434], ["H", 0.5, 0.8333, 0.3434], ["H", 0.6667, 0.6667, 0.3434], ["H", 0.6667, 0.1667, 0.3434], ["H", 0.8333, 0.5, 0.3434], ["H", 0.0, 0.8333, 0.3434], ["H", 1.0, 0.3333, 0.3434], ["Ga", 0.0039, 0.5027, 0.0035], ["Ga", 0.1659, 0.8343, 0.9988], ["Ga", 0.001, 0.0013, 0.0026], ["Ga", 0.1666, 0.3356, 0.0009], ["Ga", 0.3411, 0.673, 0.0001], ["Ga", 0.3313, 0.1657, 0.9984], ["Ga", 0.5121, 0.5008, 0.9989], ["Ga", 0.6738, 0.8272, 0.9989], ["Ga", 0.502, 0.0005, 0.9989], ["Ga", 0.6652, 0.3338, 0.0056], ["Ga", 0.8394, 0.665, 0.9981], ["Ga", 0.8369, 0.1742, 0.0023], ["N", 0.172, 0.6714, 0.0135], ["N", 0.3336, 0.9984, 0.0125], ["N", 0.1683, 0.1706, 0.0142], ["N", 0.3405, 0.5029, 0.0114], ["N", 0.5108, 0.8383, 0.0131], ["N", 0.4954, 0.3269, 0.0144], ["N", 0.6746, 0.6656, 0.015], ["N", 0.8326, 0.0035, 0.0131], ["N", 0.6655, 0.1663, 0.0145], ["N", 0.8346, 0.4986, 0.0143], ["N", 0.0007, 0.8314, 0.0143], ["N", 0.0055, 0.3382, 0.0166], ["Ga", 0.1684, 0.6687, 0.0558], ["Ga", 0.3332, 0.9998, 0.0549], ["Ga", 0.1674, 0.1675, 0.0559], ["Ga", 0.3349, 0.5007, 0.0549], ["Ga", 0.5025, 0.8347, 0.0553], ["Ga", 0.4977, 0.3323, 0.0562], ["Ga", 0.668, 0.6667, 0.0558], ["Ga", 0.8325, 0.9995, 0.0556], ["Ga", 0.666, 0.1653, 0.0565], ["Ga", 0.8339, 0.5013, 0.0566], ["Ga", 0.9998, 0.8321, 0.0557], ["Ga", 0.0011, 0.3337, 0.0573], ["N", 0.0, 0.5, 0.0694], ["N", 0.1667, 0.8333, 0.0694], ["N", 0.0, 0.0, 0.0694], ["N", 0.1667, 0.3333, 0.0694], ["N", 0.3333, 0.6667, 0.0694], ["N", 0.3333, 0.1667, 0.0694], ["N", 0.5, 0.5, 0.0694], ["N", 0.6667, 0.8333, 0.0694], ["N", 0.5, 0.0, 0.0694], ["N", 0.6667, 0.3333, 0.0694], ["N", 0.8333, 0.6667, 0.0694], ["N", 0.8333, 0.1667, 0.0694], ["Ga", 0.0, 0.5, 0.1114], ["Ga", 0.1667, 0.8333, 0.1114], ["Ga", 0.0, 0.0, 0.1114], ["Ga", 0.1667, 0.3333, 0.1114], ["Ga", 0.3333, 0.6667, 0.1114], ["Ga", 0.3333, 0.1667, 0.1114], ["Ga", 0.5, 0.5, 0.1114], ["Ga", 0.6667, 0.8333, 0.1114], ["Ga", 0.5, 0.0, 0.1114], ["Ga", 0.6667, 0.3333, 0.1114], ["Ga", 0.8333, 0.6667, 0.1114], ["Ga", 0.8333, 0.1667, 0.1114], ["N", 0.1667, 0.6667, 0.1252], ["N", 0.3333, 1.0, 0.1252], ["N", 0.1667, 0.1667, 0.1252], ["N", 0.3333, 0.5, 0.1252], ["N", 0.5, 0.8333, 0.1252], ["N", 0.5, 0.3333, 0.1252], ["N", 0.6667, 0.6667, 0.1252], ["N", 0.8333, 1.0, 0.1252], ["N", 0.6667, 0.1667, 0.1252], ["N", 0.8333, 0.5, 0.1252], ["N", 0.0, 0.8333, 0.1252], ["N", 1.0, 0.3333, 0.1252], ["Ga", 0.1667, 0.6667, 0.1671], ["Ga", 0.3333, 1.0, 0.1671], ["Ga", 0.1667, 0.1667, 0.1671], ["Ga", 0.3333, 0.5, 0.1671], ["Ga", 0.5, 0.8333, 0.1671], ["Ga", 0.5, 0.3333, 0.1671], ["Ga", 0.6667, 0.6667, 0.1671], ["Ga", 0.8333, 1.0, 0.1671], ["Ga", 0.6667, 0.1667, 0.1671], ["Ga", 0.8333, 0.5, 0.1671], ["Ga", 0.0, 0.8333, 0.1671], ["Ga", 1.0, 0.3333, 0.1671], ["N", 0.0, 0.5, 0.1809], ["N", 0.1667, 0.8333, 0.1809], ["N", 0.0, 0.0, 0.1809], ["N", 0.1667, 0.3333, 0.1809], ["N", 0.3333, 0.6667, 0.1809], ["N", 0.3333, 0.1667, 0.1809], ["N", 0.5, 0.5, 0.1809], ["N", 0.6667, 0.8333, 0.1809], ["N", 0.5, 0.0, 0.1809], ["N", 0.6667, 0.3333, 0.1809], ["N", 0.8333, 0.6667, 0.1809], ["N", 0.8333, 0.1667, 0.1809], ["Ga", 0.0, 0.5, 0.2228], ["Ga", 0.1667, 0.8333, 0.2228], ["Ga", 0.0, 0.0, 0.2228], ["Ga", 0.1667, 0.3333, 0.2228], ["Ga", 0.3333, 0.6667, 0.2228], ["Ga", 0.3333, 0.1667, 0.2228], ["Ga", 0.5, 0.5, 0.2228], ["Ga", 0.6667, 0.8333, 0.2228], ["Ga", 0.5, 0.0, 0.2228], ["Ga", 0.6667, 0.3333, 0.2228], ["Ga", 0.8333, 0.6667, 0.2228], ["Ga", 0.8333, 0.1667, 0.2228], ["N", 0.1667, 0.6667, 0.2366], ["N", 0.3333, 1.0, 0.2366], ["N", 0.1667, 0.1667, 0.2366], ["N", 0.3333, 0.5, 0.2366], ["N", 0.5, 0.8333, 0.2366], ["N", 0.5, 0.3333, 0.2366], ["N", 0.6667, 0.6667, 0.2366], ["N", 0.8333, 1.0, 0.2366], ["N", 0.6667, 0.1667, 0.2366], ["N", 0.8333, 0.5, 0.2366], ["N", 0.0, 0.8333, 0.2366], ["N", 1.0, 0.3333, 0.2366], ["H", 0.3333, 1.0, 0.2585], ["H", 0.1667, 0.1667, 0.2585], ["H", 0.3333, 0.5, 0.2585], ["H", 0.5, 0.8333, 0.2585], ["H", 0.6667, 0.6667, 0.2585], ["H", 0.6667, 0.1667, 0.2585], ["H", 0.8333, 0.5, 0.2585], ["H", 0.0, 0.8333, 0.2585], ["H", 1.0, 0.3333, 0.2585], ["Al", 0.1638, 0.5146, 0.6544], ["P", 0.9576, 0.1106, 0.7208], ["Al", 0.0184, 0.4184, 0.8238], ["O", 0.3439, 0.8727, 0.8186], ["O", 0.4666, 0.3218, 0.729], ["O", 0.6564, 0.6757, 0.6807], ["O", 0.7137, 0.0839, 0.6852], ["O", 0.7954, 0.6823, 0.7752], ["O", 0.1589, 0.9794, 0.7724], ["O", 0.5808, 0.4919, 0.9647], ["O", 0.9987, 0.9857, 0.9639], ["O", 0.1881, 0.3822, 0.6396], ["O", 0.0527, 0.0656, 0.7342], ["Al", 0.6746, 0.0811, 0.7228], ["Al", 0.1498, 0.6339, 0.7717], ["Al", 0.4626, 0.535, 0.9001], ["P", 0.9734, 0.6113, 0.8695], ["O", 0.5634, 0.7241, 0.7397], ["O", 0.8309, 0.1634, 0.6379], ["O", 0.1043, 0.1482, 0.8042], ["P", 0.9566, 0.0303, 0.8088], ["O", 0.4891, 0.7602, 0.6782], ["Al", 0.79, 0.1733, 0.7922], ["O", 0.9539, 0.3446, 0.7884], ["Al", 0.0376, 0.6662, 0.938], ["O", 0.7124, 0.7855, 0.9621], ["O", 0.8488, 0.0469, 0.7915], ["O", 0.5414, 0.8394, 0.7823], ["Al", 0.943, 0.6239, 0.718], ["O", 0.3206, 0.7019, 0.7545], ["O", 0.2083, 0.6947, 0.923], ["O", 0.6533, 0.1439, 0.9137], ["O", 0.6564, 0.3914, 0.8048], ["O", 0.7098, 0.312, 0.641], ["Al", 0.7094, 0.632, 0.9445], ["Al", 0.7085, 0.5463, 0.6833], ["P", 0.1582, 0.8499, 0.6736], ["O", 0.2994, 0.1894, 0.6445], ["O", 0.9684, 0.5999, 0.9028], ["O", 0.0741, 0.3207, 0.8474], ["O", 0.9426, 0.8878, 0.807], ["Al", 0.1824, 0.739, 0.8236], ["O", 0.41, 0.6481, 0.9181], ["O", 0.8761, 0.8126, 0.9179], ["O", 0.8099, 0.0464, 0.9378], ["O", 0.2947, 0.6872, 0.6395], ["Al", 0.6839, 0.6636, 0.7454], ["O", 0.3764, 0.7472, 0.9634], ["O", 0.7108, 0.8792, 0.6415], ["O", 0.5598, 0.3952, 0.6723], ["O", 0.0564, 0.7125, 0.6874], ["Al", 0.9929, 0.8085, 0.7778], ["P", 0.409, 0.3878, 0.7517], ["O", 0.13, 0.9643, 0.6867], ["O", 0.9658, 0.0936, 0.6876], ["O", 0.6425, 0.5974, 0.909], ["O", 0.1393, 0.8508, 0.6412], ["O", 0.553, 0.8232, 0.8379], ["O", 0.5166, 0.0018, 0.6409], ["O", 0.5454, 0.5081, 0.7652], ["O", 0.0233, 0.7882, 0.7389], ["O", 0.0214, 0.2715, 0.7279], ["P", 0.9323, 0.1886, 0.8515], ["O", 0.8357, 0.4821, 0.6912], ["O", 0.5026, 0.6109, 0.636], ["O", 0.0776, 0.723, 0.7923], ["O", 0.3996, 0.5042, 0.6813], ["O", 0.5763, 0.1766, 0.7145], ["O", 0.0094, 0.5002, 0.6388], ["P", 0.9958, 0.3654, 0.952], ["P", 0.4841, 0.7955, 0.7522], ["O", 0.3072, 0.8838, 0.6807], ["O", 0.5239, 0.0611, 0.9609], ["O", 0.3205, 0.065, 0.7246], ["Al", 0.4111, 0.84, 0.6598], ["O", 0.8747, 0.1475, 0.881], ["P", 0.5873, 0.7109, 0.8463], ["O", 0.613, 0.0988, 0.8053], ["O", 0.3228, 0.2858, 0.774], ["O", 0.9286, 0.05, 0.8416], ["O", 0.0301, 0.5184, 0.9613], ["O", 0.7206, 0.7899, 0.8644], ["O", 0.3773, 0.1545, 0.8177], ["O", 0.1546, 0.4972, 0.6908], ["O", 0.768, 0.2068, 0.753], ["O", 0.3291, 0.4465, 0.7366], ["O", 0.291, 0.1463, 0.9603], ["Al", 0.3883, 0.337, 0.6687], ["O", 0.8566, 0.2721, 0.9682], ["Al", 0.2335, 0.4105, 0.7039], ["P", 0.5188, 0.6462, 0.6683], ["O", 0.8082, 0.0235, 0.73], ["Al", 0.839, 0.0298, 0.6577], ["Al", 0.6771, 0.1478, 0.6544], ["O", 0.9634, 0.3406, 0.9207], ["Al", 0.855, 0.4727, 0.6544], ["O", 0.0121, 0.5337, 0.7445], ["Al", 0.1323, 0.1113, 0.667], ["Al", 0.9399, 0.3498, 0.7501], ["Al", 0.1392, 0.9887, 0.9457], ["Al", 0.5099, 0.914, 0.8125], ["O", 0.1145, 0.7301, 0.8583], ["O", 0.1619, 0.5743, 0.809], ["O", 0.9479, 0.4807, 0.8529], ["O", 0.8079, 0.5992, 0.6442], ["Al", 0.2482, 0.1277, 0.7945], ["O", 0.9987, 0.0379, 0.6406], ["O", 0.4901, 0.1687, 0.7651], ["P", 0.3564, 0.7382, 0.9306], ["O", 0.375, 0.3643, 0.9096], ["O", 0.4201, 0.1074, 0.9166], ["O", 0.4562, 0.8959, 0.9193], ["P", 0.5128, 0.0558, 0.928], ["Al", 0.789, 0.718, 0.8875], ["Al", 0.5376, 0.2122, 0.8024], ["O", 0.1599, 0.0602, 0.9127], ["O", 0.1382, 0.8334, 0.9584], ["Al", 0.143, 0.9709, 0.7339], ["O", 0.8664, 0.636, 0.9587], ["O", 0.8573, 0.6458, 0.8632], ["Al", 0.8514, 0.9212, 0.941], ["O", 0.6124, 0.638, 0.8208], ["O", 0.1174, 0.3471, 0.9623], ["O", 0.7678, 0.6168, 0.7198], ["O", 0.5204, 0.9238, 0.7338], ["O", 0.2331, 0.2577, 0.6904], ["Al", 0.6657, 0.547, 0.7981], ["P", 0.4657, 0.174, 0.7336], ["Al", 0.3235, 0.2002, 0.9203], ["O", 0.4712, 0.5952, 0.8647], ["O", 0.8382, 0.2181, 0.832], ["Al", 0.8202, 0.1653, 0.9141]]}, "structure_after_r2scan": {"lattice_angstrom": [[9.567, 5.524, 0.0], [-9.567, 5.524, 0.0], [0.0, 0.0, 46.618]], "sites_fractional": [["Ga", 0.0, 0.4992, 0.5987], ["Ga", 0.1603, 0.8318, 0.602], ["Ga", 0.9967, 0.0021, 0.6016], ["Ga", 0.166, 0.336, 0.6017], ["Ga", 0.3308, 0.6667, 0.6009], ["Ga", 0.326, 0.169, 0.605], ["Ga", 0.5004, 0.5127, 0.6015], ["Ga", 0.6717, 0.8373, 0.6037], ["Ga", 0.4982, 0.9982, 0.6005], ["Ga", 0.6666, 0.3305, 0.6023], ["Ga", 0.8273, 0.6592, 0.6057], ["Ga", 0.8342, 0.1668, 0.599], ["N", 0.1646, 0.6699, 0.587], ["N", 0.3298, 0.0025, 0.5901], ["N", 0.1655, 0.1685, 0.588], ["N", 0.3326, 0.5028, 0.5867], ["N", 0.5001, 0.8321, 0.5885], ["N", 0.4985, 0.337, 0.5917], ["N", 0.6714, 0.6703, 0.5886], ["N", 0.8333, 0.0008, 0.5864], ["N", 0.6627, 0.1646, 0.5871], ["N", 0.8306, 0.4978, 0.588], ["N", 0.9926, 0.83, 0.5896], ["N", 0.9996, 0.3335, 0.5865], ["Ga", 0.1668, 0.6676, 0.5457], ["Ga", 0.3325, 0.0007, 0.547], ["Ga", 0.1664, 0.167, 0.5465], ["Ga", 0.3331, 0.5003, 0.5457], ["Ga", 0.5009, 0.8328, 0.5466], ["Ga", 0.4994, 0.3337, 0.5475], ["Ga", 0.6686, 0.6681, 0.5469], ["Ga", 0.8333, 0.9994, 0.5457], ["Ga", 0.6663, 0.1666, 0.5457], ["Ga", 0.8326, 0.5004, 0.5464], ["Ga", 0.9976, 0.8322, 0.5472], ["Ga", 0.0005, 0.3331, 0.5454], ["N", 0.0, 0.5, 0.5324], ["N", 0.1667, 0.8333, 0.5324], ["N", 0.0, 0.0, 0.5324], ["N", 0.1667, 0.3333, 0.5324], ["N", 0.3333, 0.6667, 0.5324], ["N", 0.3333, 0.1667, 0.5324], ["N", 0.5, 0.5, 0.5324], ["N", 0.6667, 0.8333, 0.5324], ["N", 0.5, 0.0, 0.5324], ["N", 0.6667, 0.3333, 0.5324], ["N", 0.8333, 0.6667, 0.5324], ["N", 0.8333, 0.1667, 0.5324], ["Ga", 0.0, 0.5, 0.4904], ["Ga", 0.1667, 0.8333, 0.4904], ["Ga", 0.0, 0.0, 0.4904], ["Ga", 0.1667, 0.3333, 0.4904], ["Ga", 0.3333, 0.6667, 0.4904], ["Ga", 0.3333, 0.1667, 0.4904], ["Ga", 0.5, 0.5, 0.4904], ["Ga", 0.6667, 0.8333, 0.4904], ["Ga", 0.5, 0.0, 0.4904], ["Ga", 0.6667, 0.3333, 0.4904], ["Ga", 0.8333, 0.6667, 0.4904], ["Ga", 0.8333, 0.1667, 0.4904], ["N", 0.1667, 0.6667, 0.4767], ["N", 0.3333, 1.0, 0.4767], ["N", 0.1667, 0.1667, 0.4767], ["N", 0.3333, 0.5, 0.4767], ["N", 0.5, 0.8333, 0.4767], ["N", 0.5, 0.3333, 0.4767], ["N", 0.6667, 0.6667, 0.4767], ["N", 0.8333, 1.0, 0.4767], ["N", 0.6667, 0.1667, 0.4767], ["N", 0.8333, 0.5, 0.4767], ["N", 0.0, 0.8333, 0.4767], ["N", 1.0, 0.3333, 0.4767], ["Ga", 0.1667, 0.6667, 0.4347], ["Ga", 0.3333, 1.0, 0.4347], ["Ga", 0.1667, 0.1667, 0.4347], ["Ga", 0.3333, 0.5, 0.4347], ["Ga", 0.5, 0.8333, 0.4347], ["Ga", 0.5, 0.3333, 0.4347], ["Ga", 0.6667, 0.6667, 0.4347], ["Ga", 0.8333, 1.0, 0.4347], ["Ga", 0.6667, 0.1667, 0.4347], ["Ga", 0.8333, 0.5, 0.4347], ["Ga", 0.0, 0.8333, 0.4347], ["Ga", 1.0, 0.3333, 0.4347], ["N", 0.0, 0.5, 0.421], ["N", 0.1667, 0.8333, 0.421], ["N", 0.0, 0.0, 0.421], ["N", 0.1667, 0.3333, 0.421], ["N", 0.3333, 0.6667, 0.421], ["N", 0.3333, 0.1667, 0.421], ["N", 0.5, 0.5, 0.421], ["N", 0.6667, 0.8333, 0.421], ["N", 0.5, 0.0, 0.421], ["N", 0.6667, 0.3333, 0.421], ["N", 0.8333, 0.6667, 0.421], ["N", 0.8333, 0.1667, 0.421], ["Ga", 0.0, 0.5, 0.379], ["Ga", 0.1667, 0.8333, 0.379], ["Ga", 0.0, 0.0, 0.379], ["Ga", 0.1667, 0.3333, 0.379], ["Ga", 0.3333, 0.6667, 0.379], ["Ga", 0.3333, 0.1667, 0.379], ["Ga", 0.5, 0.5, 0.379], ["Ga", 0.6667, 0.8333, 0.379], ["Ga", 0.5, 0.0, 0.379], ["Ga", 0.6667, 0.3333, 0.379], ["Ga", 0.8333, 0.6667, 0.379], ["Ga", 0.8333, 0.1667, 0.379], ["N", 0.1667, 0.6667, 0.3653], ["N", 0.3333, 1.0, 0.3653], ["N", 0.1667, 0.1667, 0.3653], ["N", 0.3333, 0.5, 0.3653], ["N", 0.5, 0.8333, 0.3653], ["N", 0.5, 0.3333, 0.3653], ["N", 0.6667, 0.6667, 0.3653], ["N", 0.8333, 1.0, 0.3653], ["N", 0.6667, 0.1667, 0.3653], ["N", 0.8333, 0.5, 0.3653], ["N", 0.0, 0.8333, 0.3653], ["N", 1.0, 0.3333, 0.3653], ["H", 0.3333, 1.0, 0.3434], ["H", 0.1667, 0.1667, 0.3434], ["H", 0.3333, 0.5, 0.3434], ["H", 0.5, 0.8333, 0.3434], ["H", 0.6667, 0.6667, 0.3434], ["H", 0.6667, 0.1667, 0.3434], ["H", 0.8333, 0.5, 0.3434], ["H", 0.0, 0.8333, 0.3434], ["H", 1.0, 0.3333, 0.3434], ["Ga", 0.0033, 0.5011, 0.0032], ["Ga", 0.1661, 0.8317, 0.999], ["Ga", 0.9991, 0.9988, 0.0021], ["Ga", 0.1659, 0.3339, 0.0007], ["Ga", 0.3409, 0.6724, 0.0001], ["Ga", 0.3296, 0.1629, 0.9984], ["Ga", 0.515, 0.4988, 0.9991], ["Ga", 0.6723, 0.8247, 0.9987], ["Ga", 0.5024, 0.0017, 0.999], ["Ga", 0.6634, 0.3405, 0.0013], ["Ga", 0.8396, 0.6635, 0.9976], ["Ga", 0.8341, 0.1735, 0.002], ["N", 0.1717, 0.669, 0.0136], ["N", 0.3332, 0.9969, 0.0126], ["N", 0.1663, 0.1682, 0.0138], ["N", 0.3415, 0.5019, 0.0107], ["N", 0.5104, 0.8381, 0.013], ["N", 0.4925, 0.3241, 0.0145], ["N", 0.6749, 0.6653, 0.0152], ["N", 0.8315, 0.0024, 0.0127], ["N", 0.6647, 0.1708, 0.0136], ["N", 0.8349, 0.498, 0.0139], ["N", 0.001, 0.8305, 0.0143], ["N", 0.0048, 0.3368, 0.0164], ["Ga", 0.168, 0.6682, 0.0558], ["Ga", 0.3332, 0.9997, 0.0549], ["Ga", 0.1672, 0.1672, 0.0556], ["Ga", 0.3352, 0.5004, 0.0547], ["Ga", 0.5027, 0.835, 0.0551], ["Ga", 0.4983, 0.3317, 0.056], ["Ga", 0.6682, 0.6667, 0.0559], ["Ga", 0.8323, 0.9996, 0.0554], ["Ga", 0.6657, 0.1671, 0.0556], ["Ga", 0.833, 0.5004, 0.0561], ["Ga", 0.9996, 0.8317, 0.0556], ["Ga", 0.0008, 0.3337, 0.0571], ["N", 0.0, 0.5, 0.0694], ["N", 0.1667, 0.8333, 0.0694], ["N", 0.0, 0.0, 0.0694], ["N", 0.1667, 0.3333, 0.0694], ["N", 0.3333, 0.6667, 0.0694], ["N", 0.3333, 0.1667, 0.0694], ["N", 0.5, 0.5, 0.0694], ["N", 0.6667, 0.8333, 0.0694], ["N", 0.5, 0.0, 0.0694], ["N", 0.6667, 0.3333, 0.0694], ["N", 0.8333, 0.6667, 0.0694], ["N", 0.8333, 0.1667, 0.0694], ["Ga", 0.0, 0.5, 0.1114], ["Ga", 0.1667, 0.8333, 0.1114], ["Ga", 0.0, 0.0, 0.1114], ["Ga", 0.1667, 0.3333, 0.1114], ["Ga", 0.3333, 0.6667, 0.1114], ["Ga", 0.3333, 0.1667, 0.1114], ["Ga", 0.5, 0.5, 0.1114], ["Ga", 0.6667, 0.8333, 0.1114], ["Ga", 0.5, 0.0, 0.1114], ["Ga", 0.6667, 0.3333, 0.1114], ["Ga", 0.8333, 0.6667, 0.1114], ["Ga", 0.8333, 0.1667, 0.1114], ["N", 0.1667, 0.6667, 0.1252], ["N", 0.3333, 1.0, 0.1252], ["N", 0.1667, 0.1667, 0.1252], ["N", 0.3333, 0.5, 0.1252], ["N", 0.5, 0.8333, 0.1252], ["N", 0.5, 0.3333, 0.1252], ["N", 0.6667, 0.6667, 0.1252], ["N", 0.8333, 1.0, 0.1252], ["N", 0.6667, 0.1667, 0.1252], ["N", 0.8333, 0.5, 0.1252], ["N", 0.0, 0.8333, 0.1252], ["N", 1.0, 0.3333, 0.1252], ["Ga", 0.1667, 0.6667, 0.1671], ["Ga", 0.3333, 1.0, 0.1671], ["Ga", 0.1667, 0.1667, 0.1671], ["Ga", 0.3333, 0.5, 0.1671], ["Ga", 0.5, 0.8333, 0.1671], ["Ga", 0.5, 0.3333, 0.1671], ["Ga", 0.6667, 0.6667, 0.1671], ["Ga", 0.8333, 1.0, 0.1671], ["Ga", 0.6667, 0.1667, 0.1671], ["Ga", 0.8333, 0.5, 0.1671], ["Ga", 0.0, 0.8333, 0.1671], ["Ga", 1.0, 0.3333, 0.1671], ["N", 0.0, 0.5, 0.1809], ["N", 0.1667, 0.8333, 0.1809], ["N", 0.0, 0.0, 0.1809], ["N", 0.1667, 0.3333, 0.1809], ["N", 0.3333, 0.6667, 0.1809], ["N", 0.3333, 0.1667, 0.1809], ["N", 0.5, 0.5, 0.1809], ["N", 0.6667, 0.8333, 0.1809], ["N", 0.5, 0.0, 0.1809], ["N", 0.6667, 0.3333, 0.1809], ["N", 0.8333, 0.6667, 0.1809], ["N", 0.8333, 0.1667, 0.1809], ["Ga", 0.0, 0.5, 0.2228], ["Ga", 0.1667, 0.8333, 0.2228], ["Ga", 0.0, 0.0, 0.2228], ["Ga", 0.1667, 0.3333, 0.2228], ["Ga", 0.3333, 0.6667, 0.2228], ["Ga", 0.3333, 0.1667, 0.2228], ["Ga", 0.5, 0.5, 0.2228], ["Ga", 0.6667, 0.8333, 0.2228], ["Ga", 0.5, 0.0, 0.2228], ["Ga", 0.6667, 0.3333, 0.2228], ["Ga", 0.8333, 0.6667, 0.2228], ["Ga", 0.8333, 0.1667, 0.2228], ["N", 0.1667, 0.6667, 0.2366], ["N", 0.3333, 1.0, 0.2366], ["N", 0.1667, 0.1667, 0.2366], ["N", 0.3333, 0.5, 0.2366], ["N", 0.5, 0.8333, 0.2366], ["N", 0.5, 0.3333, 0.2366], ["N", 0.6667, 0.6667, 0.2366], ["N", 0.8333, 1.0, 0.2366], ["N", 0.6667, 0.1667, 0.2366], ["N", 0.8333, 0.5, 0.2366], ["N", 0.0, 0.8333, 0.2366], ["N", 1.0, 0.3333, 0.2366], ["H", 0.3333, 1.0, 0.2585], ["H", 0.1667, 0.1667, 0.2585], ["H", 0.3333, 0.5, 0.2585], ["H", 0.5, 0.8333, 0.2585], ["H", 0.6667, 0.6667, 0.2585], ["H", 0.6667, 0.1667, 0.2585], ["H", 0.8333, 0.5, 0.2585], ["H", 0.0, 0.8333, 0.2585], ["H", 1.0, 0.3333, 0.2585], ["Al", 0.1593, 0.5108, 0.6545], ["P", 0.9447, 0.0965, 0.7212], ["Al", 0.0067, 0.4034, 0.8244], ["O", 0.3275, 0.8562, 0.8176], ["O", 0.4511, 0.3037, 0.729], ["O", 0.6512, 0.6679, 0.6806], ["O", 0.7059, 0.0766, 0.6856], ["O", 0.7798, 0.6637, 0.7758], ["O", 0.1432, 0.9627, 0.7734], ["O", 0.6111, 0.4844, 0.9681], ["O", 0.9943, 0.9716, 0.9636], ["O", 0.1841, 0.3805, 0.6391], ["O", 0.0419, 0.0535, 0.7344], ["Al", 0.6622, 0.0651, 0.7232], ["Al", 0.1356, 0.6175, 0.7719], ["Al", 0.4524, 0.519, 0.9009], ["P", 0.9638, 0.5985, 0.87], ["O", 0.5475, 0.7054, 0.7403], ["O", 0.8246, 0.1557, 0.6381], ["O", 0.0874, 0.1321, 0.8039], ["P", 0.9407, 0.0137, 0.8091], ["O", 0.4845, 0.7539, 0.678], ["Al", 0.7737, 0.1567, 0.7932], ["O", 0.9363, 0.3281, 0.7894], ["Al", 0.0419, 0.6619, 0.9379], ["O", 0.7072, 0.7752, 0.9622], ["O", 0.8314, 0.0299, 0.7924], ["O", 0.5283, 0.8263, 0.7823], ["Al", 0.931, 0.6113, 0.7183], ["O", 0.3062, 0.6865, 0.7546], ["O", 0.21, 0.6891, 0.9219], ["O", 0.6539, 0.1365, 0.9135], ["O", 0.6427, 0.3737, 0.8056], ["O", 0.7072, 0.3068, 0.6407], ["Al", 0.7184, 0.6279, 0.9437], ["Al", 0.6982, 0.5348, 0.6838], ["P", 0.1494, 0.8406, 0.6738], ["O", 0.2918, 0.1822, 0.6443], ["O", 0.9655, 0.5938, 0.9034], ["O", 0.0636, 0.3046, 0.8471], ["O", 0.9253, 0.8709, 0.8072], ["Al", 0.167, 0.7232, 0.8232], ["O", 0.4112, 0.6409, 0.9187], ["O", 0.8547, 0.7936, 0.9177], ["O", 0.8123, 0.0426, 0.9391], ["O", 0.2905, 0.6833, 0.6396], ["Al", 0.6687, 0.6459, 0.7462], ["O", 0.374, 0.7412, 0.9631], ["O", 0.7062, 0.872, 0.6414], ["O", 0.5516, 0.3857, 0.6717], ["O", 0.0473, 0.7037, 0.6878], ["Al", 0.9767, 0.7913, 0.7783], ["P", 0.3941, 0.3698, 0.7519], ["O", 0.1218, 0.9555, 0.6866], ["O", 0.9567, 0.0825, 0.6878], ["O", 0.6308, 0.5754, 0.9098], ["O", 0.1299, 0.8399, 0.6413], ["O", 0.5293, 0.798, 0.838], ["O", 0.512, 0.9969, 0.641], ["O", 0.5307, 0.4886, 0.7656], ["O", 0.0078, 0.7742, 0.7392], ["O", 0.0032, 0.2555, 0.7284], ["P", 0.9224, 0.1733, 0.852], ["O", 0.8274, 0.4736, 0.6909], ["O", 0.4972, 0.6048, 0.636], ["O", 0.0605, 0.7043, 0.7922], ["O", 0.3942, 0.4977, 0.6814], ["O", 0.5625, 0.1601, 0.7152], ["O", 0.0053, 0.4967, 0.6388], ["P", 0.9951, 0.3611, 0.952], ["P", 0.4698, 0.7794, 0.7524], ["O", 0.2987, 0.8749, 0.6806], ["O", 0.5233, 0.055, 0.9605], ["O", 0.307, 0.0463, 0.7259], ["Al", 0.4065, 0.8352, 0.6602], ["O", 0.8735, 0.1341, 0.8822], ["P", 0.5674, 0.6887, 0.8463], ["O", 0.5978, 0.0821, 0.8065], ["O", 0.3052, 0.2659, 0.7736], ["O", 0.9162, 0.0336, 0.8421], ["O", 0.0342, 0.5152, 0.9611], ["O", 0.7021, 0.7689, 0.8641], ["O", 0.3616, 0.1405, 0.8184], ["O", 0.1477, 0.4891, 0.6908], ["O", 0.7529, 0.1875, 0.7538], ["O", 0.317, 0.4312, 0.7366], ["O", 0.2893, 0.1376, 0.9601], ["Al", 0.3804, 0.3283, 0.6686], ["O", 0.8544, 0.2709, 0.9678], ["Al", 0.2297, 0.4051, 0.7034], ["P", 0.514, 0.6397, 0.6683], ["O", 0.7945, 0.0046, 0.7297], ["Al", 0.8333, 0.0223, 0.6578], ["Al", 0.6726, 0.1428, 0.6549], ["O", 0.9635, 0.3356, 0.9206], ["Al", 0.8502, 0.4686, 0.6543], ["O", 0.9975, 0.5171, 0.7449], ["Al", 0.1241, 0.1019, 0.6673], ["Al", 0.9236, 0.3327, 0.7511], ["Al", 0.139, 0.9793, 0.9464], ["Al", 0.4936, 0.8966, 0.8128], ["O", 0.0996, 0.7195, 0.8577], ["O", 0.148, 0.5585, 0.8091], ["O", 0.941, 0.4668, 0.8543], ["O", 0.8021, 0.5929, 0.6436], ["Al", 0.2324, 0.1116, 0.7951], ["O", 0.9938, 0.0341, 0.6403], ["O", 0.4793, 0.1555, 0.7659], ["P", 0.357, 0.732, 0.9304], ["O", 0.3627, 0.3498, 0.9112], ["O", 0.4202, 0.0994, 0.916], ["O", 0.4585, 0.889, 0.9189], ["P", 0.5132, 0.0487, 0.9277], ["Al", 0.771, 0.6978, 0.8871], ["Al", 0.5219, 0.1951, 0.8035], ["O", 0.1545, 0.0413, 0.9127], ["O", 0.1447, 0.8282, 0.9586], ["Al", 0.1296, 0.9566, 0.7351], ["O", 0.8779, 0.6395, 0.9584], ["O", 0.8415, 0.6244, 0.8639], ["Al", 0.846, 0.9115, 0.9411], ["O", 0.5916, 0.6161, 0.8207], ["O", 0.1138, 0.338, 0.9621], ["O", 0.7526, 0.5998, 0.7204], ["O", 0.5067, 0.9061, 0.7334], ["O", 0.2248, 0.2507, 0.6899], ["Al", 0.65, 0.5278, 0.7985], ["P", 0.4525, 0.1574, 0.7345], ["Al", 0.3171, 0.1844, 0.9196], ["O", 0.455, 0.5728, 0.8652], ["O", 0.8243, 0.2007, 0.8336], ["Al", 0.8209, 0.1592, 0.9148]]}, "definitions": "The barrier for holes is the channel's valence edge less the insulator's, and that for electrons is the insulator's conduction edge less the channel's. By our own rule, the glass's valence edge passes over one filled level for every 20 anions, which in oxides usually puts it 0.2 to 0.7 eV under the highest, and with nitrogen can put it further. Its conduction edge passes over up to as many empty levels that are spread over fewer than ten atoms.", "notes_on_the_results": {"known_limit": "Against 12 measured cases on GaN and SiC, ten of this method's conduction edges were within about 0.8 eV, as often high as low. MgO's was about 3 eV too low, and that of an oxide of Al and Ti 1.5 eV too high. So a change in the barrier for electrons between insulators was no better than predicting none. "}, "run_times": ["r²SCAN and HSE06 on the channel's crystal (4 atoms): 11 s on 16 vCPUs (Intel Xeon).", "melt, quench and vibrations of the glass with PET-MAD, 6 runs (112 atoms): 2,508 to 2,716 s each on 4 vCPUs (AMD EPYC).", "r²SCAN relaxation of the glass in the DFT code, 6 runs (112 atoms): 93 to 296 s each on 16 vCPUs (AMD EPYC, Intel Xeon).", "levels of the glass in the DFT code, once with HSE06 and twice with dielectric-dependent PBE0, 6 runs (112 atoms): 156 to 320 s each on 16 vCPUs (AMD EPYC).", "melt and quench of the insulator on the channel with PET-MAD, 10 runs (300 atoms): 800 to 1,832 s each on 16 vCPUs (AMD EPYC, Intel Xeon).", "r²SCAN relaxation of the stack in the DFT code, 10 runs (390 atoms): 252 to 470 s each on 16 vCPUs (AMD EPYC, Intel Xeon)."]}